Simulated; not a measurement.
{"formula": "K7(P6O18)(NO3)·H2O", "space_group": "P1", "property": "surface energy and band edges", "of": {"face": "(1 1 1)", "terminations": ["K, with K at 0.15 Å and O at 0.30 Å beneath it as cut", "K2OH, with 2 O at 0.88 Å beneath it as cut"]}, "method": {"name": "r²SCAN on a slab", "program": "dft"}, "notes": ["The cut breaks 22.8 K–O (2.72 to 3.35 Å) bonds per nm², besides 1.0 H···O (1.90 Å) hydrogen bonds, for the two new faces together.", "The slab's two sides differ, so its energy and stress are their means, and any pair of numbers is in the order of the terminations.", "The slab is bare and stoichiometric. A learned potential (PET-OMat) chose its cut.", "The remaining notes are on the crystal's structure and ground state.", "The gap in r²SCAN is typically 20 to 30% too narrow, by our tests."], "caution": "Some of these results are doubtful; see the notes after them.", "values": {"mean_surface_energy_J_per_m2": null, "ionisation_energy_eV": null, "electron_affinity_eV": null}, "structure": {"cell": {"a": 6.528, "b": 9.693, "c": 9.736, "alpha": 75.78, "beta": 73.18, "gamma": 73.64}, "sites": [["K", "1a", 0, 0, 0], ["K", "1a", 0.0392, 0.605, 0.3833], ["K", "1a", 0.5325, 0.2915, 0.2764], ["K", "1a", 0.5677, 0.9016, 0.6722], ["K", "1a", 0.6001, 0.7415, 0.1142], ["K", "1a", 0.7806, 0.4559, 0.8372], ["K", "1a", 0.9422, 0.1798, 0.5723], ["P", "1a", 0.1019, 0.3104, 0.1317], ["P", "1a", 0.1059, 0.754, 0.744], ["P", "1a", 0.2102, 0.5918, 0.0165], ["P", "1a", 0.349, 0.3139, 0.651], ["P", "1a", 0.4636, 0.1523, 0.9228], ["P", "1a", 0.4681, 0.5939, 0.5358], ["N", "1a", 0.1107, 0.9456, 0.3624], ["H", "1a", 0.5111, 0.9724, 0.2898], ["H", "1a", 0.7475, 0.9447, 0.3117], ["O", "1a", 0.0385, 0.7038, 0.0924], ["O", "1a", 0.0936, 0.3362, 0.2779], ["O", "1a", 0.0982, 0.4627, 0.0163], ["O", "1a", 0.1258, 0.9073, 0.723], ["O", "1a", 0.134, 0.3806, 0.6115], ["O", "1a", 0.1745, 0.8724, 0.2633], ["O", "1a", 0.2235, 0.6891, 0.5945], ["O", "1a", 0.2382, 1.0031, 0.3915], ["O", "1a", 0.2734, 0.6533, 0.8442], ["O", "1a", 0.2939, 0.2504, 0.8229], ["O", "1a", 0.3473, 0.2165, 0.0721], ["O", "1a", 0.4222, 0.5304, 0.0616], ["O", "1a", 0.4473, 0.998, 0.9448], ["O", "1a", 0.4712, 0.439, 0.648], ["O", "1a", 0.4774, 0.5711, 0.3882], ["O", "1a", 0.5105, 0.2001, 0.5711], ["O", "1a", 0.6358, 0.6553, 0.5612], ["O", "1a", 0.6656, 0.9614, 0.2379], ["O", "1a", 0.6817, 0.1904, 0.8639], ["O", "1a", 0.8861, 0.7182, 0.8002], ["O", "1a", 0.9134, 0.9631, 0.435], ["O", "1a", 0.9356, 0.2458, 0.1094]], "relaxed_in": "r²SCAN", "starting_structure": "a measured one from the Crystallography Open Database", "slab": {"atoms": 114, "thickness_A": 17.3, "surface_cell": {"a": 10.03, "b": 10.05, "gamma": 107.1}}}, "ground_state": {"method": "r²SCAN", "program": "dft", "energy_above_hull_meV_per_atom": 12, "magnetic_order": "none"}, "notes_on_the_results": {"notes": ["As cut, the slab has an electric field inside, from a polar cut or from charge that passes between its sides, and it wasn't relaxed. Another termination of this face needn't have one. Such a field tilts a slab's levels, and makes its energy depend on its thickness. So its figures are unreliable, and none is given as a value."], "on_the_method": {"known_error": "None applies, since it gives no value."}}, "run_times": {"this_property": ["The learned potential PET-OMat, first guess at the structure, which DFT may not use (38 atoms): 15 s on 4 vCPUs (Intel Xeon).", "The learned potential PET-OMat, screening and relaxations of candidate slabs, 7 runs: from 2.6 min (at most 128 atoms, 1 face) to 13 min (at most 128 atoms, 12 faces) on 16 vCPUs (Intel Xeon), summing to 34 min.", "r²SCAN single point, 23 runs: from 10 s (38 atoms, 20 k-points) to 9.8 min (114 atoms, 36 k-points, cell with vacuum) on 16 vCPUs, summing to 56 min.", "r²SCAN single point with band energies (38 atoms, 18 k-points, bands at 1 k-point): 16 s on 16 vCPUs (Intel Xeon).", "r²SCAN single point with band energies (38 atoms, 12 k-points, bands at 1 k-point): 20 s on 4 vCPUs (AMD EPYC).", "HSE06 single point with band energies (38 atoms, 12 k-points, bands at 2 k-points): 35 s on 16 vCPUs (AMD EPYC).", "Together these used 24 vCPU-hours.", "These runs were for 8 cuts of its faces together."]}}